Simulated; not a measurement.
{"formula": "CsHgRhF6", "space_group": "P312", "property": "Bader charges", "method": {"name": "r²SCAN, with Bader's analysis of the density", "program": "our DFT code", "known_error": "In our tests on over 100 crystals, our DFT code's and VASP's mean charges of an element differed by 0.01 e in the median, and by about 0.3 e at most, in perchlorates, where our DFT code's match a calculation with all the electrons."}, "notes": ["A Bader charge is not an oxidation state: in a salt it's usually smaller, and in an alloy it also counts how the atoms share the space.", "Our own script averages the atoms' charges, and gives any maximum of the density on a bond between two like atoms of a non-metal or metalloid to those atoms.", "The values leave out spin–orbit coupling.", "The remaining notes are on the crystal's structure and ground state.", "In our tests on compounds of Rh, Ir, Pd, Pt or Au with oxygen or a halogen, the gap in r²SCAN was typically 30 to 50% narrower than HSE06's, which may itself be too wide.", "With spin–orbit coupling a gap in r²SCAN is usually too narrow, so it needn't be nearer the real one than the gap without."], "values": {"mean_charges_e": {"Cs": 0.96, "Hg": 1.29, "Rh": 1.68, "F": -0.66}, "mean_basin_volumes_Å3": {"Cs": 37.5, "Hg": 20.2, "Rh": 12.0, "F": 15.9}}, "structure": {"cell": {"a": 5.84, "c": 6.281}, "sites": [["Cs", "1a", 0, 0, 0], ["Hg", "1d", "1/3", "2/3", 0.5], ["Rh", "1f", "2/3", "1/3", 0.5], ["F", "6l", 0.3909, 0.0448, 0.674]], "relaxed_in": "r²SCAN", "starting_structure": "a calculated one from the Alexandria database"}, "ground_state": {"method": "r²SCAN", "program": "our DFT code", "energy_above_hull_meV_per_atom": 6, "magnetic_order": "none"}, "notes_on_the_results": {"notes": ["The basins leave out 11% of the cell, where the density is under 0.001 electrons per bohr³."]}, "run_times": {"this_property": ["Our DFT code, r²SCAN single point with Bader charges (9 atoms, 294 k-points): 24 s on 4 vCPUs (Intel Xeon)."]}}